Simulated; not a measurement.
{"formula": "Ti6NbMo2", "space_group": "P-3m1", "property": "magnetic ordering temperature, exchange couplings and magnons", "method": {"name": "r²SCAN linear response, with a classical Monte Carlo", "program": "The DFT code and UppASD 6.0.2"}, "notes": ["The spins are turned slightly, with all the electrons free to relax, and the energy is mapped on E = −Σ J e·e over pairs of unit vectors, so a positive J favours parallel spins.", "The model leaves out anisotropy, which can hold a collinear order against a small gain.", "The Curie–Weiss temperature is much rougher than an ordering temperature, and can have the wrong sign where couplings compete.", "A coupling's neighbours are the number of such pairs that an atom of its first site has, on average.", "An element's sites are numbered as they come in the structure."], "caution": "Some of these results are doubtful; see the notes after them.", "structure": {"cell": {"a": 4.737, "c": 7.746}, "sites": [["Ti", "2c", 0, 0, 0.331], ["Ti", "2d", "1/3", "2/3", 0.1295], ["Ti", "2d", "1/3", "2/3", 0.766], ["Nb", "1a", 0, 0, 0], ["Mo", "2d", "1/3", "2/3", 0.4456]], "relaxed_in": "r²SCAN", "starting_structure": "a calculated one from the Alexandria database"}, "values": {"curie_temperature_K": null, "mean_field_temperature_K": null, "curie_weiss_temperature_K": 86, "model_keeps_the_order": false, "magnon_bandwidth_meV": null, "mean_spins_with_what_they_induce_μB": {"Ti1": 0.39, "Ti3": 0.7, "Nb": 0.27}, "chief_couplings": [{"pair": "Ti1–Nb", "distance_Å": 2.56, "neighbours": 1, "spins": "opposed", "J_meV": -8.9}, {"pair": "Ti1–Ti1", "distance_Å": 2.62, "neighbours": 1, "spins": "parallel", "J_meV": 7.8}, {"pair": "Ti1–Ti1", "distance_Å": 5.13, "neighbours": 1, "spins": "parallel", "J_meV": -14.6}, {"pair": "Ti1–Ti3", "distance_Å": 2.84, "neighbours": 3, "spins": "parallel", "J_meV": 4.6}, {"pair": "Ti1–Ti3", "distance_Å": 4.34, "neighbours": 3, "spins": "parallel", "J_meV": 4.2}, {"pair": "Ti3–Nb", "distance_Å": 3.28, "neighbours": 3, "spins": "opposed", "J_meV": -7.8}]}, "ground_state": {"method": "r²SCAN", "program": "dft", "energy_above_hull_meV_per_atom": 69, "magnetic_order": "ferrimagnetic"}, "notes_on_the_results": {"notes": ["In this calculation it is a metal. The moments on Ti2 (0.17 μB) and Mo (0.11 μB) count as induced, and not as spins. Induced moments are by Hirshfeld's partitioning.", "All of one atom's couplings add up to: Ti1 +40.0, Ti3 +74.4, Nb +80.3 meV. In such a sum each counts as positive where it favours this order. The model fades them out between 12 and 24 Å, and each sum is of the faded ones, though the chief couplings are given whole. Couplings that aren't listed change these sums markedly. In the model, parallel spins lie 27 meV per spin above this order, with the structure held.", "Cooled in UppASD, the model ends in a spiral or canted state, 0.42 meV per spin below this order. That gain is 1.3% of the cooled state's energy. In that state the Ti1–Nb pairs at 2.56 Å that are opposed in this order have a mean cosine of −0.71, and the Ti1–Ti1 pairs at 5.13 Å that are parallel in this order have a mean cosine of +0.02.", "In a classical Monte Carlo (UppASD) the cooled state orders at 192 K, against 256 K in mean field. Since that state isn't the collinear order that was calculated, neither of its temperatures is given as a value. Couplings from small turns may not hold so far from the calculated order, so they suggest only that turning some spins would lower it. Moments this small change their size as they turn, which the model leaves out, so the temperatures may be wrong by a factor of two or more. In a ferrimagnet the Curie–Weiss temperature describes only the susceptibility far above the transition, and says little about the transition itself.", "The response is on a k-mesh of 756 points, with a smearing of 0.1 eV.", "A metal's distant couplings converge slowly. In our test on 142 metals of up to 16 atoms, by the force theorem, a k-mesh 1.5 times as fine, with the couplings faded out by 36 Å, changed the mean-field temperature by a median 1%. It changed those stiffnesses and magnon speeds that we would give as values by a median 3%, and one in ten by over 14%, and it reversed the order's stability against small turns in 9 of the metals.", "The remaining notes are on the crystal's structure and ground state.", "DFT often gives a metal weak moments that the real one lacks, so this one's may not be real."]}, "run_times": {"this_property": ["r²SCAN single point (9 atoms, 144 k-points, spin-polarised, light settings): 17 s on 4 vCPUs (Intel Xeon).", "r²SCAN single point with exchange couplings (9 atoms, 756 k-points, spin-polarised): 17 min on 8 vCPUs (Intel Xeon).", "UppASD, classical Heisenberg Monte Carlo temperature scan with the model's ground state (5 spins and 4,734 couplings per cell, supercells of some thousands of spins): 7.7 min on 4 vCPUs (AMD EPYC).", "Together these used 2.9 vCPU-hours."]}}